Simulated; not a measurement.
{"formula": "CdAl2Te4", "space_group": "I-4", "property": "point defect", "of": {"defect": "Li on Cd's site"}, "method": {"name": "HSE06 supercell at one k-point, with the atoms held where r²SCAN+rVV10 left them after a search in PBEsol, and corrected for its size", "program": "VASP 6.6.1, with our DFT code for the band gap and the permittivities, and pydefect 0.10.1 for the correction", "known_error": "Only two deep acceptors' levels were checked, which were 0.06 and 0.13 eV deeper than measured; it binds localised holes less deeply than our study in r²SCAN, by up to 2 eV in the widest gaps."}, "notes": ["Charges from +1 to −1 were calculated, in a supercell of 56 atoms whose images lie 12.4 Å apart. There, at one mean-value k-point, away from Γ, VASP relaxed eight defect structures with PBEsol, and then, with r²SCAN+rVV10, the best at each charge that the defect held. A relaxation stops, often at its first step in the second functional, once it is predicted to gain under 4 meV more in the first or 8 meV in the second, and that gain is counted. One that runs out of steps may have up to 50 meV left. The size correction (after Kumagai and Oba) uses a static permittivity of 9.5 to 9.6 by axis.", "Only the nearest neighbours are listed, so longer bonds may be left out.", "The remaining notes are on the crystal's structure and ground state.", "The gap in r²SCAN+rVV10 is typically 20 to 30% too narrow, by our tests.", "With spin–orbit coupling a gap in r²SCAN+rVV10 is usually too narrow, so it needn't be nearer the real one than the gap without."], "caution": "Some of these results are doubtful; see the notes after them.", "values": {"host_band_gap_eV": 2.57, "stable_charges": [0, -1], "further_charges_may_be_stable": true, "transition_levels": [{"charges": "0/-1", "above_valence_band_eV": null, "below_conduction_band_eV": null}]}, "structure": {"cell": {"a": 6.193, "c": 11.782}, "sites": [["Cd", "2a", 0, 0, 0], ["Al", "2b", 0, 0, 0.5], ["Al", "2c", 0, 0.5, 0.25], ["Te", "8g", 0.2261, 0.2455, 0.6378]], "relaxed_in": "r²SCAN+rVV10", "starting_structure": "a calculated one from the Materials Project"}, "ground_state": {"method": "r²SCAN+rVV10", "program": "our DFT code", "energy_above_hull_meV_per_atom": 0, "magnetic_order": "none"}, "notes_on_the_results": {"notes": ["VASP then ran HSE06 on two of the defect's structures and on the perfect cell, with the atoms held. Those are the states that were stable in r²SCAN or might become so, and the hybrid hasn't tested any other charge. The valence-band top is the perfect cell's highest level, moved by r²SCAN's step from its k-point to the true top, and the gap of 2.6 eV is HSE06's by our DFT code. These values leave out spin–orbit coupling, which narrows the ground state's gap by 0.26 eV.", "As the Fermi level rises through the gap, the defect's charge goes from 0 to −1. (0/−1) isn't settled: at a charge of 0, the study in r²SCAN, with self-interaction taken out, traps its hole, and the hybrid binds it less than that study does, and by under 0.6 eV if at all, on a structure from that study. It isn't known whether the defect can turn positive.", "Counting from the valence-band top, the study from r²SCAN+rVV10's energies, in the same gap, has (0/−1) at 0.40 eV. That study's energy at a charge of 0 isn't plain r²SCAN's, whose self-interaction tends to spread a carrier. The trapped hole's energy is taken from its orbital, as calculated in the same structure without that carrier.", "At a charge of −1, it has 4 Te at 2.76 Å, where Cd had 4 Te at 2.83 Å.", "With self-interaction taken out, the study in r²SCAN traps a hole 0.40 eV from the valence-band top, at a charge of 0. Methods can differ by half an eV or more on such a carrier, even on one structure.", "These further numbers aren't settled. A state at a charge of 0 isn't counted, since a carrier is bound less than in r²SCAN with its self-interaction taken out. If it is counted, then by HSE06's own states, at 0 and −1, (0/−1) lies 0.19 eV above the valence-band top.", "No starting structure put a second hole into the first one's distortion, so a state with two may lie lower than any here, which would deepen its level or add one.", "HSE06 often makes so wide a gap too narrow, by a few tenths of an eV or, in the widest, by over 2 eV, so levels may lie further from one edge or both than is given, and one just inside the true gap may be missed."]}, "run_times": {"this_property": ["Our DFT code, r²SCAN single point, 2 runs (7 atoms): 9 s (4×4×4 k-mesh) and 17 s (200 k-points) on 4 vCPUs (AMD EPYC).", "Our DFT code, r²SCAN single point with band energies, 2 runs (7 atoms, 4×4×4 k-mesh): 11 s (bands at 26 k-points) and 18 s (bands at 62 k-points) on 4 vCPUs (AMD EPYC).", "Our DFT code, HSE06 single point with band energies (7 atoms, 4×4×4 k-mesh, bands at 2 k-points): 56 s on 16 vCPUs (AMD EPYC).", "Our DFT code, r²SCAN single point with band energies (7 atoms, 75 k-points, bands at 4 k-points): 9 s on 4 vCPUs (Intel Xeon 6975P-C).", "Our DFT code, r²SCAN DFPT Γ-point phonons, permittivity and Born charges with their ground state (7 atoms, 75 k-points, 7×7×7 k-mesh for the density and further k-points of its own for the field's response): 2.2 min on 4 vCPUs (AMD EPYC 9R45).", "pydefect, finite-size charge corrections, 15 runs: 2 to 4 s each on 4 vCPUs, summing to 34 s.", "Its runs, timed or not, include those on the perfect crystal, and the semilocal search for the defect's structures."]}}